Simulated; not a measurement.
{"series": "Monolayers with O on the site of an anion beside a vacancy on the site of an anion in the same plane of atoms", "what_changes": "the host", "about": "These values are gathered from the members' own records, and the series may have further members that aren't given here. A pair of members is compared in the methods that have both. The methods disagree on it if two put it in opposite orders, each by more than any stated margin, and it's otherwise too close to tell if one is within that margin. Signs are counted likewise. A percentage is null where the mean size is within the margin. Agreement between methods doesn't show that they're right.", "quantities": [{"quantity": "the neutral defect's formation energy, with every element from its own phase, in eV", "methods_and_checks": ["Plane-wave DFT, of single defects or pairs in free-standing monolayers, in cells of 72 to 252 sites at Γ, with no spin–orbit coupling. Each charge's lowest shape and spin was searched for, and charged cells are corrected to a lone defect. HSE06, r²SCAN+rVV10 and rev-vdW-DF2 are relaxed on their own lattices. The screened hybrid, whose exact exchange follows the sheet's screening, is a single point on HSE06's structure. X_Y is X on a site of Y, v a vacancy, ad an adatom and i an interstitial. The levels missed their lab check, by about 15% of the gap against 12 that were measured on substrates, and ordered those no better than chance. HSE06's type of doping was right in 24 of 26 cases. No formation energy was checked against a measurement."], "members": [{"member": "O_S–v_S in MoS₂", "HSE06": 1.88, "r²SCAN+rVV10": 1.59, "rev-vdW-DF2": 1.44}, {"member": "O_Se–v_Se in WSe₂", "HSE06": 1.54, "r²SCAN+rVV10": 1.12, "rev-vdW-DF2": 0.82}, {"member": "O_Se–v_Se in MoSe₂", "HSE06": 1.69, "r²SCAN+rVV10": 1.28, "rev-vdW-DF2": 0.98}, {"member": "O_Te–v_Te in MoTe₂", "HSE06": 1.18, "r²SCAN+rVV10": 0.67, "rev-vdW-DF2": 0.38}, {"member": "O_Se–v_Se in InSe", "HSE06": 1.85, "r²SCAN+rVV10": 1.39, "rev-vdW-DF2": 0.89}, {"member": "O_S–v_S in HfS₂", "note": "A carrier spreads over the cell, so this value depends on the cell's size. In r²SCAN+rVV10 it moves by +0.27 eV from Γ to the zone's boundary.", "HSE06": 1.77, "r²SCAN+rVV10": 1.42, "rev-vdW-DF2": 0.77}, {"member": "O_S–v_S in ZrS₂", "note": "A carrier spreads over the cell, so this value depends on the cell's size. In r²SCAN+rVV10 it moves by +0.26 eV from Γ to the zone's boundary.", "HSE06": 1.18, "r²SCAN+rVV10": 0.87, "rev-vdW-DF2": 0.31}, {"member": "O_Se–v_Se in ZrSe₂", "note": "A carrier spreads over the cell, so this value depends on the cell's size. In r²SCAN+rVV10 it moves by +0.29 eV from Γ to the zone's boundary.", "HSE06": 0.45, "r²SCAN+rVV10": 0.09, "rev-vdW-DF2": -0.63}, {"member": "O_Se–v_Se in PtSe₂", "note": "The defect overlaps its images, so this value depends on the cell's size. In r²SCAN+rVV10 it moves by +0.16 eV from Γ to the zone's boundary.", "HSE06": 2.93, "r²SCAN+rVV10": 2.44, "rev-vdW-DF2": 2.07}, {"member": "O_S–v_S in PtS₂", "HSE06": 2.45, "r²SCAN+rVV10": 2.1, "rev-vdW-DF2": 1.85}, {"member": "O_S–v_S in SnS₂", "HSE06": 0.52, "r²SCAN+rVV10": 0.5, "rev-vdW-DF2": 0.01}, {"member": "O_S–v_S in GaS", "HSE06": 1.92, "r²SCAN+rVV10": 1.68, "rev-vdW-DF2": 1.24}], "agreement": {"margin": 0.1, "all methods": {"on_each_member's_sign": {"agree": 10, "disagree": 1, "too_close_to_tell": 1}, "on_each_pair's_order": {"agree": 56, "disagree": 1, "too_close_to_tell": 9}}, "r²SCAN+rVV10 against HSE06": {"on_each_member's_sign": {"agree": 11, "disagree": 0, "too_close_to_tell": 1}, "on_each_pair's_order": {"agree": 59, "disagree": 0, "too_close_to_tell": 7}, "mean_difference": -0.351, "mean_absolute_difference_as_percent_of_the_mean_size": 21.7, "mean_absolute_difference_in_changes_between_members_as_percent_of_their_mean_size": 17.6}, "rev-vdW-DF2 against HSE06": {"on_each_member's_sign": {"agree": 10, "disagree": 1, "too_close_to_tell": 1}, "on_each_pair's_order": {"agree": 56, "disagree": 0, "too_close_to_tell": 10}, "mean_difference": -0.769, "mean_absolute_difference_as_percent_of_the_mean_size": 47.7, "mean_absolute_difference_in_changes_between_members_as_percent_of_their_mean_size": 28.4}}}, {"quantity": "the (+1/0) level, in eV above the middle of each method's own gap", "methods_and_checks": ["Plane-wave DFT, of single defects or pairs in free-standing monolayers, in cells of 72 to 252 sites at Γ, with no spin–orbit coupling. Each charge's lowest shape and spin was searched for, and charged cells are corrected to a lone defect. HSE06, r²SCAN+rVV10 and rev-vdW-DF2 are relaxed on their own lattices. The screened hybrid, whose exact exchange follows the sheet's screening, is a single point on HSE06's structure. X_Y is X on a site of Y, v a vacancy, ad an adatom and i an interstitial. The levels missed their lab check, by about 15% of the gap against 12 that were measured on substrates, and ordered those no better than chance. HSE06's type of doping was right in 24 of 26 cases. No formation energy was checked against a measurement."], "members": [{"member": "O_S–v_S in MoS₂", "note": "HSE06's gap is 2.22 eV.", "HSE06": -1.17, "screened hybrid": -1.16, "r²SCAN+rVV10": -1.08, "rev-vdW-DF2": -1.11}, {"member": "O_Se–v_Se in WSe₂", "note": "No such level was found in or near the gap."}, {"member": "O_Se–v_Se in MoSe₂", "note": "HSE06's gap is 1.98 eV.", "HSE06": -1.14, "screened hybrid": -1.13, "r²SCAN+rVV10": -1.07}, {"member": "O_Te–v_Te in MoTe₂", "note": "HSE06's gap is 1.57 eV.", "HSE06": -0.87, "screened hybrid": -0.88, "r²SCAN+rVV10": -0.84}, {"member": "O_Se–v_Se in InSe", "note": "HSE06's gap is 2.27 eV.", "HSE06": -0.69, "screened hybrid": -0.7, "r²SCAN+rVV10": -0.84, "rev-vdW-DF2": -0.65}, {"member": "O_S–v_S in HfS₂", "note": "HSE06's gap is 2.18 eV. A carrier spreads over the cell, so this is a shallow, band-like level whose depth is mostly set by the cell's size, above all in the screened hybrid. In r²SCAN+rVV10 it moves by +0.09 eV from Γ to the zone's boundary.", "HSE06": 0.84, "screened hybrid": 0.87, "r²SCAN+rVV10": 0.6, "rev-vdW-DF2": 0.4}, {"member": "O_S–v_S in ZrS₂", "note": "HSE06's gap is 2.05 eV. A carrier spreads over the cell, so this is a shallow, band-like level whose depth is mostly set by the cell's size, above all in the screened hybrid. In r²SCAN+rVV10 it moves by +0.08 eV from Γ to the zone's boundary.", "HSE06": 0.81, "screened hybrid": 0.81, "r²SCAN+rVV10": 0.59, "rev-vdW-DF2": 0.39}, {"member": "O_Se–v_Se in ZrSe₂", "note": "HSE06's gap is 1.21 eV. A carrier spreads over the cell, so this is a shallow, band-like level whose depth is mostly set by the cell's size, above all in the screened hybrid. In r²SCAN+rVV10 it moves by +0.02 eV from Γ to the zone's boundary.", "HSE06": 0.44, "screened hybrid": 0.42, "r²SCAN+rVV10": 0.29, "rev-vdW-DF2": 0.1}, {"member": "O_Se–v_Se in PtSe₂", "note": "HSE06's gap is 1.98 eV.", "HSE06": -0.63, "screened hybrid": -0.62, "r²SCAN+rVV10": -0.69, "rev-vdW-DF2": -0.65}, {"member": "O_S–v_S in PtS₂", "note": "HSE06's gap is 2.69 eV.", "HSE06": -0.78, "screened hybrid": -0.81, "r²SCAN+rVV10": -0.84, "rev-vdW-DF2": -0.81}, {"member": "O_S–v_S in SnS₂", "note": "HSE06's gap is 2.52 eV.", "HSE06": 0.01, "screened hybrid": 0.03, "r²SCAN+rVV10": -0.04, "rev-vdW-DF2": -0.17}, {"member": "O_S–v_S in GaS", "note": "HSE06's gap is 3.24 eV.", "HSE06": -1.07, "screened hybrid": -1.06, "r²SCAN+rVV10": -1.19, "rev-vdW-DF2": -1.12}], "agreement": {"margin": 0.1, "all methods": {"on_each_member's_sign": {"agree": 9, "disagree": 0, "too_close_to_tell": 2}, "on_each_pair's_order": {"agree": 47, "disagree": 0, "too_close_to_tell": 8}}, "screened hybrid against HSE06": {"on_each_member's_sign": {"agree": 10, "disagree": 0, "too_close_to_tell": 1}, "on_each_pair's_order": {"agree": 48, "disagree": 0, "too_close_to_tell": 7}, "mean_difference": 0.00182, "mean_absolute_difference_as_percent_of_the_mean_size": 1.9, "mean_absolute_difference_in_changes_between_members_as_percent_of_their_mean_size": 2.3}, "r²SCAN+rVV10 against HSE06": {"on_each_member's_sign": {"agree": 10, "disagree": 0, "too_close_to_tell": 1}, "on_each_pair's_order": {"agree": 47, "disagree": 0, "too_close_to_tell": 8}, "mean_difference": -0.0782, "mean_absolute_difference_as_percent_of_the_mean_size": 14.7, "mean_absolute_difference_in_changes_between_members_as_percent_of_their_mean_size": 14.9}, "rev-vdW-DF2 against HSE06": {"on_each_member's_sign": {"agree": 7, "disagree": 0, "too_close_to_tell": 2}, "on_each_pair's_order": {"agree": 32, "disagree": 0, "too_close_to_tell": 4}, "mean_difference": -0.153, "mean_absolute_difference_as_percent_of_the_mean_size": 24.5, "mean_absolute_difference_in_changes_between_members_as_percent_of_their_mean_size": 24.8}}}, {"quantity": "the (0/-1) level, in eV above the middle of each method's own gap", "methods_and_checks": ["Plane-wave DFT, of single defects or pairs in free-standing monolayers, in cells of 72 to 252 sites at Γ, with no spin–orbit coupling. Each charge's lowest shape and spin was searched for, and charged cells are corrected to a lone defect. HSE06, r²SCAN+rVV10 and rev-vdW-DF2 are relaxed on their own lattices. The screened hybrid, whose exact exchange follows the sheet's screening, is a single point on HSE06's structure. X_Y is X on a site of Y, v a vacancy, ad an adatom and i an interstitial. The levels missed their lab check, by about 15% of the gap against 12 that were measured on substrates, and ordered those no better than chance. HSE06's type of doping was right in 24 of 26 cases. No formation energy was checked against a measurement."], "members": [{"member": "O_S–v_S in MoS₂", "note": "HSE06's gap is 2.22 eV.", "HSE06": 0.62, "screened hybrid": 0.67, "r²SCAN+rVV10": 0.68, "rev-vdW-DF2": 0.74}, {"member": "O_Se–v_Se in WSe₂", "note": "HSE06's gap is 2.08 eV.", "HSE06": 0.61, "screened hybrid": 0.62, "r²SCAN+rVV10": 0.63, "rev-vdW-DF2": 0.66}, {"member": "O_Se–v_Se in MoSe₂", "note": "HSE06's gap is 1.98 eV.", "HSE06": 0.41, "screened hybrid": 0.49, "r²SCAN+rVV10": 0.51, "rev-vdW-DF2": 0.58}, {"member": "O_Te–v_Te in MoTe₂", "note": "HSE06's gap is 1.57 eV.", "HSE06": 0.14, "screened hybrid": 0.29, "r²SCAN+rVV10": 0.31, "rev-vdW-DF2": 0.43}, {"member": "O_Se–v_Se in InSe", "note": "HSE06's gap is 2.27 eV.", "HSE06": 0.88, "screened hybrid": 0.82, "r²SCAN+rVV10": 0.74, "rev-vdW-DF2": 0.84}, {"member": "O_S–v_S in HfS₂", "note": "No such level was found in or near the gap."}, {"member": "O_S–v_S in ZrS₂", "note": "No such level was found in or near the gap."}, {"member": "O_Se–v_Se in ZrSe₂", "note": "No such level was found in or near the gap."}, {"member": "O_Se–v_Se in PtSe₂", "note": "HSE06's gap is 1.98 eV.", "HSE06": 0.48, "screened hybrid": 0.57, "r²SCAN+rVV10": 0.63, "rev-vdW-DF2": 0.7}, {"member": "O_S–v_S in PtS₂", "note": "HSE06's gap is 2.69 eV.", "HSE06": 0.72, "screened hybrid": 0.74, "r²SCAN+rVV10": 0.81, "rev-vdW-DF2": 0.86}, {"member": "O_S–v_S in SnS₂", "note": "HSE06's gap is 2.52 eV.", "HSE06": 1.4, "screened hybrid": 1.37, "r²SCAN+rVV10": 1.25}, {"member": "O_S–v_S in GaS", "note": "HSE06's gap is 3.24 eV.", "HSE06": 0.81, "screened hybrid": 0.74, "r²SCAN+rVV10": 0.67, "rev-vdW-DF2": 0.7}], "agreement": {"margin": 0.1, "all methods": {"on_each_member's_sign": {"agree": 9, "disagree": 0}, "on_each_pair's_order": {"agree": 23, "disagree": 0, "too_close_to_tell": 13}}, "screened hybrid against HSE06": {"on_each_member's_sign": {"agree": 9, "disagree": 0}, "on_each_pair's_order": {"agree": 27, "disagree": 0, "too_close_to_tell": 9}, "mean_difference": 0.0267, "mean_absolute_difference_as_percent_of_the_mean_size": 9.2, "mean_absolute_difference_in_changes_between_members_as_percent_of_their_mean_size": 22.0}, "r²SCAN+rVV10 against HSE06": {"on_each_member's_sign": {"agree": 9, "disagree": 0}, "on_each_pair's_order": {"agree": 24, "disagree": 0, "too_close_to_tell": 12}, "mean_difference": 0.0178, "mean_absolute_difference_as_percent_of_the_mean_size": 16.8, "mean_absolute_difference_in_changes_between_members_as_percent_of_their_mean_size": 37.4}, "rev-vdW-DF2 against HSE06": {"on_each_member's_sign": {"agree": 8, "disagree": 0}, "on_each_pair's_order": {"agree": 15, "disagree": 0, "too_close_to_tell": 13}, "mean_difference": 0.105, "mean_absolute_difference_as_percent_of_the_mean_size": 24.4, "mean_absolute_difference_in_changes_between_members_as_percent_of_their_mean_size": 56.6}}}]}